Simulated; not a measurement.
{"formula": "BaSrCu4", "space_group": "Immm", "property": "plasma frequency and Fermi velocity", "method": {"name": "r²SCAN", "program": "The DFT code and BoltzTraP2 26.3.1", "known_error": "In our tests on 28 metals, its plasma frequencies missed the measured ones by 13% in the median and were mostly too high, most of all in the magnets Fe and FeSn, at 1.7 and 2.6 times the measured."}, "notes": ["BoltzTraP2 interpolated the bands from 645 irreducible k-points. The sums over the Fermi surface are at 300 K, without spin–orbit coupling. The plasma frequency is Drude's, unscreened. All electrons are taken to have one mean free path λ, which isn't calculated. Correlations that make electrons heavier are left out."], "values": {"plasma_frequency_eV": 4.08, "rms_fermi_velocity_1e5_m_per_s": 6.39, "resistivity_times_mean_free_path_1e-16_ohm_m2": 19.6, "lowest_plasma_frequency_eV": 3.54, "highest_plasma_frequency_eV": 4.42, "resistivity_times_mean_free_path_along_best_axis_1e-16_ohm_m2": 16.8, "resistivity_times_mean_free_path_along_worst_axis_1e-16_ohm_m2": 25.8}, "structure": {"cell": {"a": 4.285, "b": 7.434, "c": 8.764}, "sites": [["Ba", "2a", 0, 0, 0], ["Sr", "2c", 0.5, 0.5, 0], ["Cu", "8l", 0, 0.3335, 0.2462]], "relaxed_in": "r²SCAN", "starting_structure": "a calculated one from the Alexandria database"}, "ground_state": {"method": "r²SCAN", "program": "dft", "energy_above_hull_meV_per_atom": 47, "magnetic_order": "none"}, "notes_on_the_results": {"notes": ["The plasma frequency is 4.42 eV along a, 4.24 along b and 3.54 along c, with a root mean square of 4.08. On their own k-mesh, these sums have 0.36 states per eV and atom at the Fermi level.", "The resistivity times λ is 16.8 × 10⁻¹⁶ Ω m² along a, 18.2 along b and 25.8 along c, with a harmonic mean of 19.6."]}, "run_times": {"this_property": ["r²SCAN single point with band energies (6 atoms, 360 k-points, bands at 98 k-points): 20 s on 4 vCPUs (AMD EPYC).", "r²SCAN single point with band energies, 4 runs (6 atoms, 360 k-points): from 10 s (bands at 645 k-points) to 14 s (bands at 320 k-points) on 16 vCPUs (AMD EPYC), summing to 48 s.", "BoltzTraP2, band interpolation and Boltzmann transport, 3 runs (6 atoms, 4 bands): from 5 s (98 irreducible k-points) to 6 s (645 irreducible k-points) on 4 vCPUs (AMD EPYC), summing to 17 s.", "Together these used 15 vCPU-minutes."]}}